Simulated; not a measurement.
{"formula": "La2Pd4GaAl", "space_group": "P-3m1", "property": "plasma frequency and Fermi velocity", "method": {"name": "r²SCAN", "program": "The DFT code and BoltzTraP2 26.3.1", "known_error": "In our tests on 28 metals, its plasma frequencies missed the measured ones by 13% in the median and were mostly too high, most of all in the magnets Fe and FeSn, at 1.7 and 2.6 times the measured."}, "notes": ["BoltzTraP2 interpolated the bands from 1100 irreducible k-points. The sums over the Fermi surface are at 300 K, without spin–orbit coupling. The plasma frequency is Drude's, unscreened. All electrons are taken to have one mean free path λ, which isn't calculated. Correlations that make electrons heavier are left out."], "values": {"plasma_frequency_eV": 4.78, "rms_fermi_velocity_1e5_m_per_s": 6.08, "resistivity_times_mean_free_path_1e-16_ohm_m2": 13.8, "lowest_plasma_frequency_eV": 3.4, "highest_plasma_frequency_eV": 5.35, "resistivity_times_mean_free_path_along_best_axis_1e-16_ohm_m2": 11.6, "resistivity_times_mean_free_path_along_worst_axis_1e-16_ohm_m2": 22.7}, "structure": {"cell": {"a": 4.423, "c": 9.778}, "sites": [["La", "2d", "1/3", "2/3", 0.2482], ["Pd", "2d", "1/3", "2/3", 0.5644], ["Pd", "2d", "1/3", "2/3", 0.9343], ["Ga", "1a", 0, 0, 0], ["Al", "1b", 0, 0, 0.5]], "relaxed_in": "r²SCAN", "starting_structure": "a calculated one from the Open Quantum Materials Database"}, "ground_state": {"method": "r²SCAN", "program": "dft", "energy_above_hull_meV_per_atom": 16, "magnetic_order": "none"}, "notes_on_the_results": {"notes": ["The plasma frequency is 5.35 eV in the ab plane and 3.40 along c, with a root mean square of 4.78. On their own k-mesh, these sums have 0.49 states per eV and atom at the Fermi level.", "The resistivity times λ is 11.6 × 10⁻¹⁶ Ω m² in the ab plane and 22.7 along c, with a harmonic mean of 13.8."]}, "run_times": {"this_property": ["r²SCAN single point with band energies (8 atoms, 300 k-points, bands at 60 k-points): 14 s on 4 vCPUs (AMD EPYC).", "r²SCAN single point with band energies, 6 runs (8 atoms, 300 k-points): from 10 s (bands at 165 k-points) to 24 s (bands at 1,100 k-points) on 16 vCPUs (AMD EPYC), summing to 83 s.", "BoltzTraP2, band interpolation and Boltzmann transport, 4 runs (8 atoms, 6 bands): from 6 s (165 irreducible k-points) to 14 s (1,100 irreducible k-points) on 4 vCPUs (AMD EPYC), summing to 35 s.", "Together these used 25 vCPU-minutes."]}}